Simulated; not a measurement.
{"material": "amorphous SiO₂/largely crystalline HfO₂ with an oxide layer of 50% Al and 50% Na", "family": "dipole layers between amorphous silica and largely crystalline hafnia", "design": {"dopant": "Na", "codopant": "Al", "share": 50}, "added_cations_1e14_per_cm2": {"Al": 3.63, "Na": 3.63}, "method": "Learned potentials made this structure. NEP89 quenched the two films, and PET-MAD relaxed them, and then, with every mass set to 25 u, melted the middle of the stack at 5000 K, held it at 3200 K for 4.5 ps, cooled it to 1400 K in 9 ps and then to 100 K, and relaxed it. r²SCAN at 500 eV (PAW, Γ point, dipole correction) then relaxed it for up to 12 steps, towards 0.12 eV/Å. Atoms tagged 0 stayed where the potentials put them, and those tagged 2 moved as one body. The undoped stacks' and crystalline oxides' values were calculated beforehand in the DFT code, with the same PAW files. A threshold shift is the vacuum step of a blank, which is the same stack with a layer of HfO₂, less this stack's.", "check_against_measurements": "This method missed its check: for six elements, differences between mean shifts were 0.32 V off, where 0.25 was allowed and predicting no change gives 0.44. That supports a large change's direction, and not its size. The other quantities are unchecked. Measured with Al alone, in other stacks: +40 mV for each 10¹⁴/cm² (Suarez-Segovia et al., IEEE Electron Device Letters), and +0.12 V for 0.56 nm of its oxide (Zheng et al., IEEE Transactions on Electron Devices, 2022). No measured shift was compared for Na.", "limits": "There is no silicon channel, gate metal or fixed charge, and the layer was put at the interface by hand. The potentials have no explicit long-range electrostatics. PET-MAD's energies favour large dipoles more than r²SCAN's do, so it probably exaggerates differences between layers. The slab's free faces can set its gap. The melt's height is fixed by an assumed volume for each oxide, which the added thickness mostly repeats.", "note": "This is one small glass. Its step scatters from glass to glass by 0.6 to 1.2 V, depending on the layer, so only the mean of many is a prediction. A state's shares are as the DFT code divides it among the atoms, and another division would give other shares.", "zero_of_the_shifts": "The blank only adds HfO₂ to HfO₂, which should shift nothing, yet its vacuum step lies 0.26 ± 0.05 V from that of the stack with no layer, for an unknown cause. So the zero of these shifts is unsure by about that much, and those from the blank were mostly more negative than the measured ones.", "threshold_shift_of_all_cells_V": {"mean": -0.811, "standard_error": 0.077, "cells": 125, "mean_from_the_stack_with_no_layer": -0.545}, "r2SCAN": {"vacuum_step_hafnia_less_silica_eV": -1.724, "slab_gap_eV": 3.798, "highest_filled_state_shares": {"O": 0.96, "Si": 0.04, "Hf": 0.0, "Na": 0.0, "Al": 0.0}, "lowest_empty_state_shares": {"O": 0.4, "Si": 0.0, "Hf": 0.6, "Na": 0.0, "Al": 0.0}, "threshold_shift_V": 0.139, "largest_force_left_eV_per_angstrom": 0.06, "dopants": {"Al": {"effective_coordination_number": 3.96, "oxygen_bond_angstrom": 1.777, "share_of_its_oxygens_on_Si": 0.4, "share_of_its_oxygens_on_Hf": 0.53}, "Na": {"effective_coordination_number": 4.62, "oxygen_bond_angstrom": 2.477, "share_of_its_oxygens_on_Si": 0.61, "share_of_its_oxygens_on_Hf": 0.39}}, "Si_O_Si_bridges": 45, "oxygens_on_one_Si": 7, "O_O_bonds": 0}, "structure_from_the_learned_potentials": {"cell_angstrom": [10.5, 10.5, 28.0], "elements": "O O Si O O O O Si O O O Si O O O Si O Si Si O O O O O O O Si O Si Si O O O Si O O Si O Si O Si O O O O Si O O Si O Si O O O O Si O O Si O O Si Si O O Si Si O Si Si O O O Hf O Hf O Hf Hf Hf Hf Hf O O O O O Hf O O O O O O O Hf O Hf O Hf O Hf O O Hf O Hf O Hf O O O Hf O O O O Hf O O O O O Hf O Hf Hf O O O Hf O Hf O O O O Hf O Hf O O O O O Na O Al Na O Al O O O Al O Na O Na Al", "tags": "0111011001111001111101001101100101010000011001100000110001111011000011011112221212222212111212112221222111221211112221221212112112111111222221211111111111111111", "positions_angstrom": [[8.967, 6.445, 8.161], [9.869, 0.056, 13.588], [1.592, 1.782, 10.679], [4.957, 6.557, 9.944], [9.405, 0.626, 8.047], [5.573, 3.206, 13.216], [9.222, 4.989, 10.343], [9.169, 3.607, 6.292], [5.308, 5.463, 5.333], [3.161, 1.526, 10.776], [7.89, 9.128, 12.548], [7.539, 9.455, 10.981], [3.147, 7.574, 11.557], [7.286, 8.563, 7.925], [1.901, 3.538, 7.574], [0.922, 0.286, 13.034], [6.175, 10.159, 10.608], [2.008, 4.296, 8.972], [9.877, 10.357, 9.372], [2.785, 9.404, 9.642], [4.008, 9.13, 7.414], [3.58, 4.687, 9.095], [6.119, 5.39, 7.766], [0.86, 5.498, 8.834], [4.103, 10.078, 11.758], [7.245, 0.939, 13.636], [3.455, 10.267, 8.409], [8.101, 3.011, 12.0], [2.868, 9.147, 11.244], [6.698, 5.622, 6.214], [3.082, 10.198, 5.252], [8.778, 10.45, 10.556], [2.336, 0.606, 7.585], [8.238, 10.171, 13.748], [7.866, 4.524, 5.867], [0.848, 1.665, 12.153], [9.377, 0.523, 6.42], [7.292, 7.122, 5.858], [1.704, 3.716, 5.971], [3.676, 7.601, 5.118], [1.979, 0.696, 5.991], [0.712, 0.661, 9.834], [5.453, 7.12, 12.726], [3.804, 6.419, 7.298], [4.608, 0.813, 8.932], [4.22, 4.25, 13.51], [5.67, 2.086, 10.948], [8.884, 2.026, 5.968], [8.414, 7.812, 8.835], [9.402, 3.874, 7.877], [4.685, 5.792, 8.489], [0.396, 0.261, 5.843], [1.415, 3.305, 10.117], [4.673, 5.278, 14.648], [2.661, 4.949, 5.408], [9.754, 5.168, 8.782], [0.123, 4.007, 5.61], [6.692, 4.721, 11.29], [6.454, 3.16, 11.778], [3.953, 5.062, 12.103], [7.788, 7.933, 10.329], [7.172, 8.71, 6.291], [8.331, 4.654, 11.66], [1.454, 9.509, 12.086], [8.358, 9.813, 5.922], [4.127, 9.036, 5.797], [3.829, 6.07, 5.715], [2.122, 2.226, 5.415], [4.475, 6.561, 11.554], [4.78, 0.732, 10.607], [5.762, 9.239, 5.625], [9.817, 8.751, 8.956], [2.443, 4.331, 17.326], [9.189, 0.613, 18.685], [3.88, 9.681, 19.15], [3.922, 9.455, 21.347], [0.421, 5.574, 22.827], [2.169, 1.618, 22.45], [3.811, 8.389, 17.206], [7.418, 4.211, 21.357], [5.719, 5.631, 18.811], [2.17, 6.87, 22.455], [9.16, 5.621, 20.875], [7.422, 8.018, 22.882], [9.158, 0.37, 20.864], [0.42, 8.016, 22.878], [7.209, 6.926, 18.384], [0.42, 4.208, 21.352], [0.368, 7.014, 19.054], [2.066, 1.921, 16.621], [7.472, 9.746, 19.278], [5.673, 8.34, 21.066], [3.864, 4.471, 19.331], [2.169, 5.62, 20.872], [0.059, 4.124, 15.448], [0.442, 8.424, 17.611], [7.418, 2.766, 22.88], [7.42, 9.457, 21.347], [9.166, 3.094, 21.063], [9.083, 5.91, 18.697], [9.169, 8.34, 21.063], [0.419, 9.456, 21.348], [7.414, 0.324, 22.821], [7.136, 2.914, 15.464], [9.261, 5.734, 15.095], [0.482, 9.718, 19.203], [9.166, 1.62, 22.449], [5.668, 3.094, 21.066], [2.24, 0.603, 18.582], [5.671, 5.622, 20.873], [7.174, 6.821, 15.352], [8.831, 5.343, 13.026], [0.53, 3.204, 17.208], [7.15, 1.606, 18.476], [3.921, 0.321, 22.82], [2.172, 3.091, 21.06], [0.42, 2.764, 22.872], [5.729, 0.208, 18.771], [5.667, 0.371, 20.862], [3.92, 8.015, 22.877], [9.261, 2.127, 17.242], [2.17, 8.341, 21.063], [7.472, 4.465, 19.252], [5.672, 6.87, 22.46], [5.502, 4.086, 17.465], [7.481, 3.239, 17.32], [5.668, 1.616, 22.45], [0.106, 6.909, 14.617], [4.05, 1.706, 18.445], [0.412, 0.323, 22.82], [7.609, 8.36, 16.736], [9.258, 9.664, 17.322], [2.136, 5.805, 18.712], [2.153, 9.659, 17.148], [4.138, 6.87, 18.498], [1.995, 0.506, 14.202], [7.417, 5.574, 22.837], [9.169, 6.871, 22.459], [3.917, 2.763, 22.879], [3.92, 4.207, 21.354], [2.167, 0.368, 20.867], [2.044, 7.134, 17.139], [3.92, 5.573, 22.829], [0.365, 4.502, 18.939], [8.773, 4.773, 17.078], [9.378, 2.558, 13.882], [4.472, 7.896, 15.419], [3.898, 3.392, 17.892], [10.141, 7.624, 12.528], [3.034, 3.33, 14.087], [6.094, 1.935, 14.512], [0.593, 1.707, 18.809], [5.764, 9.309, 17.284], [4.6, 1.282, 15.101], [2.904, 1.787, 15.009], [9.369, 7.176, 16.976], [4.3, 9.715, 13.991], [7.918, 9.436, 15.123], [2.052, 5.59, 15.21], [5.559, 6.796, 14.495]]}, "structure_after_r2SCAN": {"cell_angstrom": [10.5, 10.5, 28.0], "elements": "O O Si O O O O Si O O O Si O O O Si O Si Si O O O O O O O Si O Si Si O O O Si O O Si O Si O Si O O O O Si O O Si O Si O O O O Si O O Si O O Si Si O O Si Si O Si Si O O O Hf O Hf O Hf Hf Hf Hf Hf O O O O O Hf O O O O O O O Hf O Hf O Hf O Hf O O Hf O Hf O Hf O O O Hf O O O O Hf O O O O O Hf O Hf Hf O O O Hf O Hf O O O O Hf O Hf O O O O O Na O Al Na O Al O O O Al O Na O Na Al", "tags": "0111011001111001111101001101100101010000011001100000110001111011000011011112221212222212111212112221222111221211112221221212112112111111222221211111111111111111", "positions_angstrom": [[8.967, 6.445, 8.161], [9.905, 0.133, 13.517], [1.598, 1.811, 10.632], [4.97, 6.638, 9.874], [9.405, 0.626, 8.047], [5.691, 3.283, 13.058], [9.288, 5.047, 10.334], [9.169, 3.607, 6.292], [5.308, 5.463, 5.333], [3.169, 1.573, 10.738], [7.953, 9.118, 12.513], [7.536, 9.448, 10.955], [3.228, 7.651, 11.583], [7.286, 8.563, 7.925], [1.901, 3.538, 7.574], [0.958, 0.356, 12.98], [6.157, 10.134, 10.62], [2.011, 4.315, 8.96], [9.884, 10.362, 9.363], [2.807, 9.426, 9.662], [4.008, 9.13, 7.414], [3.585, 4.7, 9.108], [6.119, 5.39, 7.766], [0.86, 5.498, 8.834], [4.11, 10.177, 11.778], [7.244, 0.981, 13.28], [3.455, 10.267, 8.409], [8.167, 3.079, 11.88], [2.904, 9.21, 11.269], [6.698, 5.622, 6.214], [3.082, 10.198, 5.252], [8.763, 10.456, 10.528], [2.336, 0.606, 7.585], [8.286, 10.283, 13.601], [7.866, 4.524, 5.867], [0.854, 1.73, 12.101], [9.377, 0.523, 6.42], [7.292, 7.122, 5.858], [1.704, 3.716, 5.971], [3.676, 7.601, 5.118], [1.979, 0.696, 5.991], [0.718, 0.663, 9.823], [5.648, 7.206, 12.547], [3.804, 6.419, 7.298], [4.608, 0.813, 8.932], [4.393, 4.346, 13.393], [5.716, 2.102, 10.834], [8.884, 2.026, 5.968], [8.414, 7.812, 8.835], [9.402, 3.874, 7.877], [4.685, 5.792, 8.489], [0.396, 0.261, 5.843], [1.404, 3.331, 10.095], [4.944, 5.36, 14.495], [2.661, 4.949, 5.408], [9.754, 5.168, 8.782], [0.123, 4.007, 5.61], [6.723, 4.746, 11.109], [6.53, 3.185, 11.614], [4.036, 5.174, 12.029], [7.797, 7.924, 10.327], [7.172, 8.71, 6.291], [8.33, 4.725, 11.576], [1.47, 9.568, 12.052], [8.358, 9.813, 5.922], [4.127, 9.036, 5.797], [3.829, 6.07, 5.715], [2.122, 2.226, 5.415], [4.559, 6.659, 11.48], [4.782, 0.763, 10.583], [5.762, 9.239, 5.625], [9.822, 8.749, 8.968], [2.716, 4.498, 16.956], [9.49, 0.787, 18.303], [4.128, 9.85, 18.8], [4.199, 9.598, 20.952], [0.697, 5.717, 22.432], [2.446, 1.761, 22.055], [4.047, 8.549, 16.854], [7.694, 4.354, 20.962], [5.979, 5.762, 18.426], [2.447, 7.014, 22.06], [9.437, 5.764, 20.48], [7.699, 8.162, 22.486], [9.435, 0.513, 20.468], [0.697, 8.159, 22.482], [7.47, 7.076, 18.132], [0.696, 4.351, 20.957], [0.664, 7.167, 18.69], [2.357, 2.069, 16.408], [7.755, 9.828, 18.803], [5.95, 8.483, 20.671], [4.142, 4.604, 18.94], [2.446, 5.763, 20.476], [0.294, 4.347, 15.164], [0.718, 8.575, 17.233], [7.694, 2.909, 22.484], [7.696, 9.6, 20.952], [9.443, 3.237, 20.668], [9.353, 6.066, 18.352], [9.446, 8.484, 20.668], [0.696, 9.599, 20.953], [7.691, 0.467, 22.426], [7.398, 2.92, 15.161], [9.406, 5.964, 14.855], [0.754, 9.87, 18.824], [9.442, 1.763, 22.054], [5.945, 3.237, 20.67], [2.494, 0.764, 18.229], [5.948, 5.766, 20.478], [7.402, 7.01, 15.168], [8.793, 5.444, 12.925], [0.81, 3.389, 16.865], [7.46, 1.744, 18.171], [4.198, 0.464, 22.425], [2.448, 3.234, 20.665], [0.697, 2.907, 22.477], [5.959, 0.398, 18.396], [5.944, 0.514, 20.466], [4.197, 8.158, 22.482], [9.549, 2.3, 16.873], [2.447, 8.484, 20.668], [7.73, 4.593, 18.884], [5.948, 7.013, 22.064], [5.777, 4.204, 17.09], [7.753, 3.363, 16.995], [5.945, 1.76, 22.055], [0.222, 7.152, 14.295], [4.356, 1.862, 18.094], [0.689, 0.466, 22.425], [7.859, 8.611, 16.637], [9.582, 9.863, 16.91], [2.426, 5.972, 18.322], [2.414, 9.825, 16.795], [4.395, 7.013, 18.131], [2.013, 0.629, 14.132], [7.694, 5.717, 22.442], [9.446, 7.014, 22.064], [4.194, 2.906, 22.484], [4.197, 4.35, 20.959], [2.444, 0.511, 20.472], [2.296, 7.281, 16.748], [4.197, 5.716, 22.434], [0.622, 4.66, 18.557], [8.964, 4.949, 16.738], [9.547, 2.718, 13.739], [4.714, 8.019, 15.111], [4.16, 3.534, 17.497], [10.154, 7.796, 12.213], [3.222, 3.41, 13.955], [6.25, 2.009, 14.285], [0.837, 1.867, 18.495], [5.945, 9.465, 16.979], [4.79, 1.314, 14.888], [3.106, 1.826, 14.78], [9.597, 7.359, 16.699], [5.202, 9.754, 13.692], [7.836, 9.732, 15.018], [2.167, 5.892, 14.769], [5.816, 6.882, 14.302]]}, "run_times": ["melt and quench of 2 cells with the learned potential PET-MAD, 64 runs (160 atoms): 2,497 to 6,176 s each on 4 vCPUs (AMD EPYC, Intel Xeon).", "r²SCAN relaxation, 125 runs (160 atoms): 102 to 936 s each on 16 vCPUs (AMD EPYC, Intel Xeon).", "HSE06 single point, 4 runs (160 atoms): 386 to 855 s each on 16 vCPUs (AMD EPYC, Intel Xeon)."]}